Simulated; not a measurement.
{"material": "amorphous In₈₂Mg₁₈ oxide", "nominal_atomic_percent": {"In": 34.02, "Mg": 7.47, "O": 58.51}, "how_its_cells_were_made": "The learned potential PET-MAD-S 1.6 cooled 6 melts of about 100 atoms (starting temperature 3200 to 3500 K) at 71 to 680 K/ps, with its pressure corrected to DFT's, to 45% of their starting temperature, and then to 300 K in a few ps. VASP, in r²SCAN+rVV10 without spin, then relaxed each glass's atoms and volume at 0 K. Springs kept the hot anions from pairing. So fast a quench leaves more disorder than a real glass has, and the composition may really crystallise or unmix.", "cell": "Number 1 of 6. One cell's values scatter about the glass's.", "atoms_in_the_cell": {"In": 34, "Mg": 7, "O": 58}, "structure": {"method": "A learned potential's quench, last relaxed in r²SCAN+rVV10 by our DFT code.", "cubic_cell_side_angstrom": 10.925, "positions_angstrom": {"In": [[0.73, 8.68, 0.31], [1.2, 4.8, 1.11], [3.81, 9.46, 8.88], [0.34, 0.28, 8.57], [0.91, 1.38, 1.14], [2.1, 6.4, 4.09], [5.99, 0.92, 3.85], [4.05, 3.05, 1.81], [1.5, 8.86, 6.59], [4.73, 6.78, 7.12], [8.69, 2.66, 1.52], [7.52, 3.93, 5.2], [7.39, 4.73, 8.32], [6.56, 5.3, 0.76], [10.45, 5.48, 6.85], [5.91, 2.1, 9.9], [3.67, 7.33, 0.76], [9.51, 1.29, 4.52], [4.38, 9.17, 5.14], [10.67, 3.03, 9.41], [9.29, 5.94, 10.45], [7.13, 10.1, 6.71], [1.3, 9.48, 3.22], [1.65, 3.48, 4.1], [9.03, 10.06, 2.25], [9.76, 8.42, 4.73], [9.32, 5.41, 3.28], [4.9, 2.19, 6.61], [6.63, 8.71, 10.07], [9.58, 8.53, 8.17], [5.15, 5.43, 3.66], [1.75, 6.39, 9.13], [6.44, 8.5, 2.14], [1.74, 0.96, 5.94]], "Mg": [[3.99, 4.33, 9.51], [8.64, 0.17, 10.4], [7.42, 7.02, 5.62], [4.02, 10.44, 1.73], [3.12, 1.43, 9.3], [8.49, 2.04, 7.55], [2.15, 3.79, 7.15]], "O": [[0.59, 1.72, 4.28], [5.84, 2.86, 4.86], [3.68, 2.87, 8.12], [0.69, 2.11, 7.34], [4.04, 2.67, 10.7], [4.9, 9.05, 0.59], [10.4, 9.61, 9.84], [6.01, 8.35, 6.13], [1.97, 2.92, 2.01], [7.93, 0.83, 3.12], [5.93, 4.54, 9.86], [8.08, 8.42, 3.41], [7.78, 9.84, 8.73], [8.98, 3.3, 3.67], [5.13, 7.8, 9.01], [4.06, 6.85, 4.9], [0.5, 5.27, 3.0], [5.85, 3.96, 2.17], [1.98, 10.47, 1.46], [4.8, 0.29, 9.39], [9.43, 6.32, 5.16], [3.32, 5.54, 8.03], [2.37, 10.8, 7.97], [1.3, 1.53, 10.04], [3.44, 8.49, 7.01], [7.17, 5.68, 4.09], [9.86, 0.78, 1.17], [8.54, 8.55, 6.35], [6.61, 2.54, 7.94], [8.81, 4.07, 9.67], [1.3, 4.93, 5.65], [10.32, 10.3, 4.0], [7.62, 9.72, 0.74], [8.95, 6.48, 8.36], [5.38, 0.19, 5.85], [10.69, 3.34, 0.61], [2.46, 10.17, 4.91], [4.49, 1.2, 2.49], [2.91, 5.45, 0.0], [5.37, 6.69, 1.91], [6.42, 5.53, 6.68], [5.19, 9.73, 3.3], [8.88, 3.88, 6.78], [8.23, 0.87, 6.06], [3.25, 4.73, 3.25], [10.76, 10.01, 6.92], [9.49, 1.33, 9.03], [2.41, 7.75, 2.38], [8.59, 4.92, 1.4], [7.53, 7.01, 10.92], [0.51, 7.33, 7.68], [10.6, 8.63, 2.02], [0.32, 6.49, 10.84], [7.46, 1.7, 0.18], [2.43, 8.25, 10.08], [3.01, 2.58, 5.55], [0.72, 4.61, 8.48], [0.89, 7.97, 4.76]]}}, "density": {"method": "The volume that VASP's r²SCAN+rVV10 gave after the learned potential's quench.", "known_error": "It was 4% from the measured density (root mean square) in 45 oxide glasses and dense films.", "g_per_cm3": 6.37}, "thermal_conductivity": {"method": "Calculated by the harmonic theory of Allen and Feldman, in r²SCAN+rVV10 without spin, by our plane-wave PAW DFT code. That relaxed the cell's atoms again at its volume, to 0.003 eV/Å, and found its force constants by perturbation theory, at 500 eV and Γ. They were interpolated to 4×4×4 wavevectors, with the long-ranged forces of the Born charges. A mode's diffusivity sums its couplings to the others by the heat flux, and we gave that sum's delta function a Gaussian's standard deviation of 1 meV, which is four spacings of the lower half of the modes. The modes have Bose–Einstein statistics, and the structure is frozen at every temperature. Anharmonicity, the long free paths of sound waves, any electrons' heat and a film's interfaces are left out.", "known_error": "It usually reads low, and it failed its check on films. For about 55 bulk oxide glasses at room temperature, it gave a median 0.8 of the measured value, and 0.65 to 1.1 for eight in ten. About a quarter of those were measured as diffusivities, which we multiplied by our own heat capacities. For 19 oxide and nitride films the median was 0.8 too, but that range was 0.5 to 1.6, and it predicted the changes between one laboratory's films no better than assuming none. In–Zn and In–Ga–Zn oxides read 0.45 to 0.75, and no oxide of Hf or Zr could be checked. Other temperatures are nearly unchecked, and the cold values can be much lower still, as Si₃N₄'s was at 100 K.", "at_300_k_w_per_m_k": 0.769, "along_x_y_and_z_at_300_k_w_per_m_k": [0.801, 0.757, 0.748], "by_temperature_w_per_m_k": {"100 K": 0.428, "150 K": 0.565, "200 K": 0.66, "250 K": 0.725, "300 K": 0.769, "400 K": 0.822, "500 K": 0.85, "600 K": 0.866}}, "dielectric_response": {"method": "Perturbation theory in r²SCAN+rVV10 by our DFT code, on a shifted 2×2×2 mesh, with the ions' part from the harmonic modes at Γ. One soft mode can dominate that part in a cell.", "known_error": "These weren't themselves checked against measurements. In 356 oxide cells both constants were a median 2% above those of a method in VASP, whose static constant erred by about 25% against measured oxides. That one was 1.6 to 1.8 times too high for five of nine films with much La or Zr, and only 0.4 to 0.6 of the four highest measured constants, those of Nb₂O₅, SrTa₂O₆, LaLuO₃ and a bismuth borate.", "electronic_dielectric_constant": 4.33, "static_dielectric_constant": 14.5, "mean_born_charges_e": {"In": 3.21, "Mg": 2.07, "O": -2.13}}, "notes_on_the_results": {"remarks": ["3 of the 6 melts showed Bragg peaks at first, and ended amorphous only when cooled again, faster."]}, "run_times": ["r²SCAN+rVV10 relaxation, perturbation theory with a field and Allen–Feldman sums in our DFT code (99 atoms): 566 s on 16 vCPUs (AMD EPYC)."]}